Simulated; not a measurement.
{"formula": "C4H12AlF5N10", "space_group": "Fdd2", "property": "spontaneous polarisation and its reversal", "method": {"name": "r²SCAN+rVV10, with a search for a non-polar structure from which the Berry phase could be followed, at 0 K", "program": "The DFT code, with our own scripts for that search", "known_error": "The error of these figures isn't known, since our tests against measurement counted no such run."}, "notes": ["Of three far references that were found, DFT was given only the one that a learned potential, PET-OMat, chose after relaxing each itself. No value here is the potential's.", "References were sought only in the crystal's primitive cell. An antipolar order that needs a larger cell wasn't tried, and could lie far lower, even below the crystal.", "The remaining notes are on the crystal's structure and ground state.", "The gap in r²SCAN+rVV10 is typically 20 to 30% too narrow, by our tests."], "caution": "Some of these results are doubtful; see the notes after them.", "values": {"spontaneous_polarisation_μC_per_cm2": null, "switching_barrier_upper_bound_meV_per_atom": null, "polar_well_depth_upper_bound_meV_per_atom": null, "ideal_switching_field_upper_bound_MV_per_cm": null}, "structure": {"cell": {"a": 20.554, "b": 29.51, "c": 3.637}, "sites": [["Al", "8a", 0, 0, -0.0203], ["C", "16b", 0.0628, 0.1878, 0.7825], ["C", "16b", 0.0971, 0.1246, 0.5306], ["N", "16b", 0.0151, 0.1589, 0.8264], ["N", "16b", 0.0369, 0.1196, 0.6592], ["N", "16b", 0.0611, 0.2323, 0.8793], ["N", "16b", 0.1145, 0.168, 0.6044], ["N", "16b", 0.1174, 0.3436, 0.6128], ["H", "16b", 0.0133, 0.0901, 0.7254], ["H", "16b", 0.0252, 0.2388, 1.0636], ["H", "16b", 0.0701, 0.3489, 0.5383], ["H", "16b", 0.1045, 0.2465, 0.9572], ["H", "16b", 0.0943, 0.4332, 0.746], ["H", "16b", 0.1109, 0.0647, 0.267], ["F", "8a", 0, 0, 0.479], ["F", "16b", 0.0335, 0.4436, 0.4784], ["F", "16b", 0.0806, 0.0226, 0.9764]], "relaxed_in": "r²SCAN+rVV10", "starting_structure": "a measured one from the Crystallography Open Database"}, "ground_state": {"method": "r²SCAN+rVV10", "program": "dft", "energy_above_hull_meV_per_atom": 85, "magnetic_order": "none"}, "notes_on_the_results": {"notes": ["No polarisation or barrier is given. The reference is a non-polar structure halfway to the reversed crystal, but the electrons' state and its Berry phase couldn't be followed smoothly to it. Each atom is taken straight to a nearby place of its kind in the reversed copy, so routes on which a group turns far, and most on which layers slide, aren't tried.", "Relaxed with its symmetry held, the reference has space group C2/m, and came out 301 meV per atom above the crystal.", "With its own axes and origin, it has a = 21.954 Å, b = 3.71 Å, c = 17.463 Å and beta = 128.33°, with Al at 2a (0, 0, 0), Al at 2c (0, 0, 0.5), C at 4i (0.1735, 0, 0.4313), C at 4i (0.246, 0, 0.7653), C at 4i (0.2799, 0, 0.9139), C at 4i (0.4385, 0, 0.6967), N at 4i (0.1553, 0, 0.3498), N at 4i (0.1829, 0, 0.7637), N at 4i (0.1937, 0, 0.5154), N at 4i (0.2012, 0, 0.8525), N at 4i (0.2535, 0, 0.272), N at 4i (0.3076, 0, 0.8637), N at 4i (0.3238, 0, 0.01), N at 4i (0.363, 0, 0.6762), N at 4i (0.4343, 0, 0.621), N at 4i (0.5, 0, 0.2082), H at 4i (0.1244, 0, 0.7023), H at 4i (0.1449, 0, 0.5258), H at 4i (0.2006, 0, 0.2581), H at 4i (0.2524, 0, 0.5743), H at 4i (0.2959, 0, 0.3464), H at 4i (0.3018, 0, 0.0463), H at 4i (0.3647, 0, 0.8932), H at 4i (0.3713, 0, 0.741), H at 4i (0.3815, 0, 0.0459), H at 4i (0.4471, 0, 0.1914), H at 4i (0.4866, 0, 0.6349), H at 4i (0.4952, 0, 0.8458), F at 2b (0, 0.5, 0), F at 2d (0, 0.5, 0.5), F at 4i (0.0353, 0, 0.622), F at 4i (0.0676, 0, 0.9757), F at 4i (0.0807, 0, 0.1312) and F at 4i (0.1031, 0, 0.5497).", "Another reference, in space group C2/m, lies 339 meV per atom above the crystal. It gives no polarisation, since it has no gap, or one under 0.15 eV, in r²SCAN+rVV10 (whose gaps are usually too narrow).", "Another reference, in space group C2/m, lies 353 meV per atom above the crystal. It gives no polarisation, since it has no gap, or one under 0.15 eV, in r²SCAN+rVV10 (whose gaps are usually too narrow).", "Another reference, in space group C2/m, lies 395 meV per atom above the crystal. It gives no polarisation, since it has no gap, or one under 0.15 eV, in r²SCAN+rVV10 (whose gaps are usually too narrow).", "Another reference, in space group C2/m, lies 422 meV per atom above the crystal. It gives no polarisation, since it has no gap, or one under 0.15 eV, in r²SCAN+rVV10 (whose gaps are usually too narrow).", "Another reference, in space group C2/m, lies 502 meV per atom above the crystal. It gives no polarisation, since it has no gap, or one under 0.15 eV, in r²SCAN+rVV10 (whose gaps are usually too narrow).", "The reference lies so high that it says little of how firmly the crystal is polar, and no depth is given for the polar well.", "The search went on to far references, which take a large shear, or a shift of over 1.2 Å for some atom or 0.56 Å as a root mean square, but any that DFT was given couldn't be relaxed, or changed too far as it relaxed."]}, "run_times": {"this_property": ["r²SCAN+rVV10 relaxation, 23 runs (64 atoms): from 23 s (90 k-points, 2 steps) to 2.2 min (240 k-points, 13 steps) on 16 vCPUs (AMD EPYC), summing to 24 min.", "r²SCAN+rVV10 single point with band energies, 12 runs (64 atoms): from 18 s (54 k-points, bands at 15 k-points) to 62 s (135 k-points, bands at 171 k-points) on 16 vCPUs (AMD EPYC), summing to 6.5 min.", "r²SCAN+rVV10 single point with Berry-phase polarisation, 16 runs (64 atoms, 7×7×7 k-mesh): 71 s to 2.1 min each on 16 vCPUs (AMD EPYC), summing to 29 min.", "The learned potential PET-OMat, screening of polarisation-switching paths (64 atoms, 3 paths): 56 s on 4 vCPUs (Intel Xeon).", "Together these used 16 vCPU-hours."]}}